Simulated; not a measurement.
{"formula": "La3Fe2C6", "space_group": "P2_1/m", "property": "Bader charges", "method": {"name": "r²SCAN, with Bader's analysis of the density", "program": "our DFT code", "known_error": "In our tests on over 100 crystals, our DFT code's and VASP's mean charges of an element differed by 0.01 e in the median, and by about 0.3 e at most, in perchlorates, where our DFT code's match a calculation with all the electrons."}, "notes": ["Sites are numbered by element in the order of the structure's list, and are given only where an element's atoms differ by 0.05 e or more.", "A Bader charge is not an oxidation state: in a salt it's usually smaller, and in an alloy it also counts how the atoms share the space.", "Our own script averages the atoms' charges, and gives any maximum of the density on a bond between two like atoms of a non-metal or metalloid to those atoms.", "Electrons between the atoms, as in an electride, count as an atom's unless the density has a maximum there.", "The remaining notes are on the crystal's structure and ground state.", "r²SCAN puts the magnetic metals Cr, Fe and Co too low in energy beside many of their compounds, so one that has been made can seem unstable, most of all where that element is among its competing phases.", "r²SCAN can give a metal moments that are too large, or that the real one lacks, and can choose the wrong order."], "caution": "The crystal's structure or ground state is in some doubt; see the notes after the results.", "values": {"mean_charges_e": {"La": 1.68, "Fe": 0.5, "C": -1.01}, "charges_of_unlike_sites_e": {"Fe1": 0.8, "Fe2": 0.21, "C1": -0.98, "C2": -1.03, "C3": -1.01, "C4": -0.95, "C5": -1.12, "C6": -0.95}, "mean_basin_volumes_Å3": {"La": 21.0, "Fe": 13.9, "C": 12.4}}, "structure": {"cell": {"a": 8.216, "b": 5.305, "c": 8.54, "beta": 117.49}, "sites": [["La", "2e", 0.0599, 0.25, 0.3856], ["La", "2e", 0.3078, 0.25, 0.9184], ["La", "2e", 0.6291, 0.25, 0.6948], ["Fe", "2a", 0, 0, 0], ["Fe", "2e", 0.6446, 0.25, 0.3139], ["C", "2e", 0.2191, 0.25, 0.1769], ["C", "2e", 0.4037, 0.25, 0.2615], ["C", "2e", 0.7102, 0.25, 0.1398], ["C", "2e", 0.8002, 0.25, 0.0419], ["C", "2e", 0.8275, 0.25, 0.5319], ["C", "2e", 0.9693, 0.25, 0.694]], "relaxed_in": "r²SCAN", "starting_structure": "a guess, made by putting other elements into a known structure and scaling its cell"}, "ground_state": {"method": "r²SCAN", "program": "our DFT code", "energy_above_hull_meV_per_atom": 48, "magnetic_order": "ferromagnetic", "kind_of_order_is_decided_in_this_method": false}, "notes_on_the_results": {"notes": ["The remaining notes are on the crystal's structure and ground state.", "The crystal's relaxation began in space group P6_3/m with 22 atoms in the primitive cell, and didn't keep that symmetry.", "The magnetic order is undecided, since an order that lay near or below parallel spins in rougher runs has no final run on this structure."]}, "run_times": {"this_property": ["Our DFT code, r²SCAN single point with Bader charges (44 atoms, 140 k-points, spin-polarised): 3.5 min on 16 vCPUs (AMD EPYC)."]}}